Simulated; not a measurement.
{"formula": "BiAlRuO6", "space_group": "P4_2nm", "property": "Bader charges", "method": {"name": "r²SCAN, with Bader's analysis of the density", "program": "our DFT code", "known_error": "In our tests on over 100 crystals, our DFT code's and VASP's mean charges of an element differed by 0.01 e in the median, and by about 0.3 e at most, in perchlorates, where our DFT code's match a calculation with all the electrons."}, "notes": ["Sites are numbered by element in the order of the structure's list, and are given only where an element's atoms differ by 0.05 e or more.", "A Bader charge is not an oxidation state: in a salt it's usually smaller, and in an alloy it also counts how the atoms share the space.", "Our own script averages the atoms' charges, and gives any maximum of the density on a bond between two like atoms of a non-metal or metalloid to those atoms.", "The values leave out spin–orbit coupling.", "The remaining notes are on the crystal's structure and ground state.", "The magnetic orders were compared without spin–orbit coupling, which is strong on Ru, and can change which is lowest.", "r²SCAN can choose the wrong magnetic order, or give one to a crystal that really has none."], "caution": "The crystal's structure or ground state is in some doubt; see the notes after the results.", "structure": {"cell": {"a": 4.628, "c": 9.343}, "sites": [["Bi", "2a", 0, 0, 0], ["Al", "2a", 0, 0, 0.3321], ["Ru", "2a", 0, 0, 0.6661], ["O", "4c", 0.177, 0.177, 0.4933], ["O", "4c", 0.1995, 0.1995, 0.1801], ["O", "4c", 0.2031, 0.2031, 0.82]], "relaxed_in": "r²SCAN", "starting_structure": "a calculated one from the Alexandria database"}, "values": {"mean_charges_e": {"Bi": 2.52, "Al": 2.59, "Ru": 2.01, "O": -1.19}, "charges_of_unlike_sites_e": {"O1": -1.22, "O2": -1.2, "O3": -1.15}, "mean_basin_volumes_Å3": {"Bi": 13.0, "Al": 3.3, "Ru": 10.5, "O": 12.2}}, "ground_state": {"method": "r²SCAN", "program": "our DFT code", "energy_above_hull_meV_per_atom": 53, "magnetic_order": "antiferromagnetic"}, "notes_on_the_results": {"notes": ["The remaining notes are on the crystal's structure and ground state.", "The ground state's band edges weren't searched for again with spin–orbit coupling, so its gap with that may be too wide.", "Without a U, the gap in r²SCAN of a compound with moments on an open d shell can be several times too narrow."]}, "run_times": {"this_property": ["Our DFT code, r²SCAN single point with Bader charges (36 atoms, 100 k-points, spin-polarised): 38 s on 16 vCPUs (AMD EPYC)."]}}